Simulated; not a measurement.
{"formula": "Sr(H2S)(SH)2", "space_group": "Pmc2_1", "property": "electric field gradients and quadrupole couplings", "method": {"name": "r²SCAN+rVV10", "program": "dft", "known_error": "In our tests on 74 crystals, 83 quadrupole couplings of various elements lay typically 10% from the measured ones, and within 25% four times in five, though small ones can be far off."}, "notes": ["The gradients are for atoms at rest. Vzz is the tensor's principal value of largest size. A coupling is the size of eQVzz/h, for the isotope's tabulated quadrupole moment Q (Stone, IAEA, INDC(NDS)-0833, 2021). A site's number counts its element's sites in the structure's order.", "Our tests had no ²H.", "The remaining notes are on the crystal's structure and ground state.", "The gap in r²SCAN+rVV10 is typically 20 to 30% too narrow, by our tests."], "caution": "Some of these results are doubtful; see the notes after them.", "values": {"sites": {"Sr": {"Vzz_1e21_V_per_m2": 2.8, "asymmetry": 0.83, "isotope": "87Sr", "quadrupole_coupling_size_MHz": 20.6, "highest_NQR_line_MHz": 3.24}, "H1": {"Vzz_1e21_V_per_m2": 2.25, "asymmetry": 0.01, "isotope": "2H", "quadrupole_coupling_size_MHz": 0.156, "highest_NQR_line_MHz": 0.117}, "H2": {"Vzz_1e21_V_per_m2": 2.22, "asymmetry": 0.03, "isotope": "2H", "quadrupole_coupling_size_MHz": 0.154, "highest_NQR_line_MHz": 0.116}, "H3": {"Vzz_1e21_V_per_m2": 1.59, "asymmetry": 0.12, "isotope": "2H", "quadrupole_coupling_size_MHz": 0.11, "highest_NQR_line_MHz": 0.086}, "S1": {"Vzz_1e21_V_per_m2": -17.4, "asymmetry": 0.62, "Vzz_axis": "at 89° to the line to its nearest atom, an H", "isotope": "33S", "quadrupole_coupling_size_MHz": 29.1, "highest_NQR_line_MHz": 15.5}, "S2": {"Vzz_1e21_V_per_m2": 17.2, "asymmetry": 0.04, "Vzz_axis": "towards a neighbouring H", "isotope": "33S", "quadrupole_coupling_size_MHz": 28.9, "highest_NQR_line_MHz": 14.4}, "S3": {"Vzz_1e21_V_per_m2": 16.9, "asymmetry": 0.22, "Vzz_axis": "towards a neighbouring H", "isotope": "33S", "quadrupole_coupling_size_MHz": 28.3, "highest_NQR_line_MHz": 14.3}}}, "structure": {"cell": {"a": 4.279, "b": 7.86, "c": 8.054}, "sites": [["Sr", "2a", 0, 0.126, 0], ["H", "2b", 0.5, 0.2094, 0.346], ["H", "2b", 0.5, 0.4674, 0.8557], ["H", "4c", 0.2274, 0.3735, 0.5926], ["S", "2a", 0, 0.2558, 0.6308], ["S", "2b", 0.5, 0.0525, 0.2794], ["S", "2b", 0.5, 0.3997, 0.0093]], "relaxed_in": "r²SCAN+rVV10", "starting_structure": "a guess, made by putting other elements into another crystal's structure, and relaxing or resizing it with learned potentials"}, "ground_state": {"method": "r²SCAN+rVV10", "program": "dft", "energy_above_hull_meV_per_atom": 0, "magnetic_order": "none"}, "notes_on_the_results": {"notes": ["By Löwdin's projections, S1's p orbital along the axis of Vzz holds 1.87 electrons, and the two across it 1.31 each on average; S2's p orbital along the axis of Vzz holds 1.21 electrons, and the two across it 1.74 each on average; S3's p orbital along the axis of Vzz holds 1.22 electrons, and the two across it 1.74 each on average. These counts move charge from anions to cations, so they compare only between sites with like neighbours, and to about 0.03 electron. In our tests such counts followed large changes of a gradient, but not always those of about 10%.", "Where the asymmetry is near 1, Vzz's sign and axis say little."]}, "run_times": {"this_property": ["r²SCAN+rVV10 single point with electric field gradients (16 atoms, 160 k-points): 9 s on 16 vCPUs (Intel Xeon).", "r²SCAN+rVV10 single point (16 atoms, 160 k-points): 15 s on 16 vCPUs (Intel Xeon).", "Together these used 6.4 vCPU-minutes."]}}